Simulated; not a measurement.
{"property": "segregation of a dopant, solute or vacancy to a planar fault", "host": "Zr", "host_structure": "hcp", "fault": "I2 stacking fault on (0 0 0 1)", "guest": "As on a site of Zr", "series": ["Guests on sites of Zr at the I2 stacking fault on (0 0 0 1) in hcp Zr"], "definition": "A segregation energy is that of the cell with the guest at a site, less that with it at the reference, 11.6 Å from the fault's middle. A negative one means that the fault binds the guest.", "method": "r²SCAN, with plane waves and PAW, in a fixed periodic cell of 120 sites, in which the faults lie 26 Å apart and the guest 11.2 Å from its images. The learned potential PET-MAD, which knows no charge, relaxed 12 starts, with the guest or its neighbours pushed off each site. r²SCAN relaxed every atom, from each ideal site, keeping each start's symmetry. The plane waves faded out smoothly about a cutoff of 390 eV, with Gaussian smearing of 0.2 eV, and energies are taken to zero width. It was relaxed on 3×3×1 k-points, and its energy is on 6×6×2. The DFT code's search for lower electronic states ran on each final structure, on the coarser mesh, and included magnetic ones. PBEsol and RPBE repeated the main sites as single points on r²SCAN's structures, at 300 and 300 eV. The structures were scaled by 0.986 for PBEsol and 1.007 for RPBE, which brings the pure host to that functional's own volume. There is no spin–orbit coupling, and no vibration or temperature. Neighbours are listed out to 3.89 Å, or to 1.22 times the nearest one's distance if that is more.", "known_errors": "No segregation energy has been checked directly. The changes that they imply in an intrinsic fault's energy missed their check against four measured alloys of Cu and Ag, with 5 to 10% of solute: all fell, as measured, but the median error was 75% (8 mJ/m²), and the three of Cu fell too far. Wider or longer cells, or denser k-meshes, moved the energies of ten substitutional solutes in nonmagnetic elemental metals by 0.005 eV (5%) on average, and at most by 0.02. Larger cells weren't tried in compounds. A search with three times the starts and no symmetry changed one of 13 cases drawn at random, none of them an interstitial, by over 0.01 eV. That was Ni in TiN, by 0.06, which can leave its site in several directions. A metal's expansion is an estimate, corrected by the finer mesh's stress and a guessed stiffness, and can differ by 0.05 Å from its relaxed structure's.", "segregation_energy_on_the_site_nearest_the_fault's_middle_eV": {"r2SCAN": -0.492, "PBEsol": -0.406, "RPBE": -0.424}, "agreement": "The methods agree on the sign. They span 0.086, or 20% of their mean size.", "sites": [{"height_ang": -1.29, "segregation_energy_eV": {"r2SCAN": -0.492, "PBEsol": -0.406, "RPBE": -0.424}, "r2SCAN": {"without_the_guest": {"stacking": "cubic", "neighbours_ang": "6 Zr at 3.195, 6 Zr at 3.245"}, "neighbours_ang": "2 Zr at 3.080, 1 Zr at 3.088, 2 Zr at 3.103, 1 Zr at 3.108, 4 Zr at 3.137, 2 Zr at 3.144", "move_off_the_site_ang": 0.03, "segregation_on_the_coarser_mesh_eV": -0.577}}, {"height_ang": -3.88, "segregation_energy_eV": {"r2SCAN": -0.223, "PBEsol": -0.146, "RPBE": -0.175}, "r2SCAN": {"without_the_guest": {"stacking": "hexagonal", "neighbours_ang": "6 Zr at 3.195, 6 Zr at 3.245"}, "neighbours_ang": "3 Zr at 3.084, 2 Zr at 3.104, 1 Zr at 3.112, 4 Zr at 3.181, 2 Zr at 3.186", "move_off_the_site_ang": 0.02, "segregation_on_the_coarser_mesh_eV": -0.287}}, {"height_ang": -9.04, "segregation_energy_eV": {"r2SCAN": 0.01}, "r2SCAN": {"without_the_guest": {"stacking": "hexagonal", "neighbours_ang": "6 Zr at 3.185, 6 Zr at 3.245"}, "neighbours_ang": "6 Zr at 3.092, 6 Zr at 3.158", "move_off_the_site_ang": 0.01, "segregation_on_the_coarser_mesh_eV": -0.004}}, {"height_ang": -11.62, "role": "the reference", "stands_at_eV": 0.0, "r2SCAN": {"without_the_guest": {"stacking": "hexagonal", "neighbours_ang": "6 Zr at 3.187, 6 Zr at 3.245"}, "neighbours_ang": "6 Zr at 3.097, 6 Zr at 3.158", "move_off_the_site_ang": 0.0}}], "change_in_the_fault's_energy_for_each_percent_of_those_sites_mJ_per_m2": {"about": "It's an estimate for dilute guests spread at random, with no segregation. One part sums the energies on the 4 atomic planes of Zr nearest the fault, and is uncertain by about 0.7, from the reference alone. The other is from the clean fault's energies in the DFT code under biaxial strains of ±2%, as each per cent changes the lattice by −0.183%, taken as alike along all axes.", "r2SCAN": -26.7, "its_parts": {"from_the_sites": -25.2, "from_the_lattice": -1.5}}, "relaxation_volume_at_the_reference_from_the_cell's_pressure_r2SCAN_ang3": -12.9, "clean_fault_r2SCAN": {"energy_mJ_per_m2": 286, "expansion_along_the_normal_ang": 0.04, "volume_for_each_site_ang3": 23.54}, "perfect_crystal_r2SCAN": {"space_group": "P6_3/mmc (194)", "unstrained_cell_to_which_the_indices_refer": {"a_ang": 3.245, "b_ang": 3.245, "c_ang": 5.155, "alpha": 90.0, "beta": 90.0, "gamma": 120.0}, "bulk_modulus_at_fixed_shape_and_sites_GPa": 95}, "structures_r2SCAN": {"about": "The atoms are those nearest the guest, in Å from it, with z along the fault's normal.", "cell_ang": [[9.734, -5.62, 0.0], [0.0, 11.24, 0.0], [-1.622, -0.937, 25.819]], "at_a_height_of_-1.29_ang": ["As 0.000 0.000 0.000", "Zr 0.006 -1.816 2.487", "Zr -1.570 0.913 2.487", "Zr 1.582 0.913 2.490", "Zr 1.553 -0.901 -2.531", "Zr -0.003 1.795 -2.531", "Zr -1.561 -0.901 -2.532", "Zr 1.568 2.715 -0.029", "Zr 3.135 0.001 -0.029", "Zr -1.569 -2.719 -0.027", "Zr -3.139 0.001 -0.027", "Zr 1.568 -2.725 -0.028", "Zr -1.576 2.720 -0.028", "Zr -3.289 -1.899 2.582", "Zr 3.303 -1.897 2.580", "Zr 0.009 3.809 2.580", "Zr 3.281 1.894 -2.633", "Zr -0.004 -3.790 -2.635", "Zr -3.284 1.892 -2.635", "Zr 0.002 0.001 -5.144", "Zr -1.609 -0.929 5.121", "Zr 1.623 -0.931 5.120", "Zr 0.005 1.872 5.120", "Zr -1.621 -4.641 2.535", "Zr -4.830 0.917 2.535", "Zr 1.638 -4.641 2.538", "Zr -3.200 3.739 2.538", "Zr 4.828 -0.930 -2.598", "Zr 1.609 4.646 -2.598", "Zr 3.216 -3.724 -2.599"], "at_the_reference": ["As 0.000 0.000 0.000", "Zr -1.559 -0.900 -2.519", "Zr 1.558 -0.900 -2.520", "Zr 0.000 1.799 -2.520", "Zr -1.562 -0.902 2.519", "Zr 1.558 -0.901 2.521", "Zr -0.001 1.800 2.521", "Zr 1.611 2.716 0.000", "Zr 3.157 0.037 0.000", "Zr -1.547 -2.754 0.000", "Zr 1.547 -2.753 0.001", "Zr -3.158 0.037 0.000", "Zr -1.611 2.717 0.001", "Zr 0.000 -3.803 -2.590", "Zr -3.293 1.901 -2.590", "Zr 3.294 1.902 -2.591", "Zr -0.001 -3.804 2.594", "Zr -3.295 1.901 2.594", "Zr 3.294 1.902 2.595", "Zr -0.001 -0.001 5.124", "Zr 0.004 0.002 -5.130", "Zr 3.199 -3.718 -2.555", "Zr 4.820 -0.912 -2.555", "Zr -1.620 4.630 -2.555", "Zr 1.620 4.630 -2.555", "Zr 3.200 -3.718 2.558", "Zr -1.620 4.630 2.558", "Zr -4.820 -0.914 2.557", "Zr -3.202 -3.718 2.557", "Zr 0.000 5.594 -0.001"]}, "run_times": ["r²SCAN relaxation of the perfect crystal, in the DFT code (2 atoms): 15 s on 8 vCPUs (AMD EPYC).", "r²SCAN relaxation of a fault, with single points of it and of the perfect crystal, in the DFT code (10 atoms): 122 s on 16 vCPUs (AMD EPYC).", "a search of a guest's sites and forms on the learned potential PET-MAD (120 atoms): 27 s on 16 vCPUs (AMD EPYC).", "r²SCAN runs of the wide cell without a guest, in the DFT code, 2 runs (120 atoms): 179 to 317 s each on 16 vCPUs (AMD EPYC 9755, Intel Xeon).", "r²SCAN relaxation and single point of a guest at one site, in the DFT code, 4 runs (120 atoms): 989 to 1,270 s each on 16 vCPUs (AMD EPYC).", "PBEsol search for the perfect crystal's volume, in the DFT code (2 atoms): 27 s on 8 vCPUs (Intel Xeon).", "PBEsol single points on r²SCAN's structures, in the DFT code, 3 runs (120 atoms): 387 to 455 s each on 16 vCPUs (AMD EPYC, Intel Xeon).", "RPBE search for the perfect crystal's volume, in the DFT code (2 atoms): 25 s on 8 vCPUs (Intel Xeon).", "RPBE single points on r²SCAN's structures, in the DFT code, 3 runs (120 atoms): 481 to 571 s each on 16 vCPUs (AMD EPYC, Intel Xeon)."]}